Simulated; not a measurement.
{"formula": "MnOCl", "space_group": "P2_1/m", "property": "one free layer's structure and bands, and the energy to peel it off the crystal", "method": {"name": "r²SCAN+U+rVV10 (U = 1.7 eV on Mn), with HSE06 for the gap that is marked so", "program": "dft", "known_error": "Layers with moments or a Hubbard U are all but untested against measurement, and in our tests of r²SCAN+rVV10 on others its exfoliation energies lay within the wide scatter of measurements for three crystals and 35% under the one measurement for a fourth, the gaps of 11 monolayers were on average a fifth narrower than tunnelling spectra give on a substrate (which itself narrows them), and the ionisation energies of three dichalcogenides were within 0.15 eV of the usual values on a substrate, so that with the narrow gaps their affinities came out 0.4 to 0.6 eV too large, while wide-gap BN's ionisation energy was 1.5 eV too small. Those tests were all without HSE06."}, "notes": ["The gap is called direct or indirect in the zone of the layer's magnetic cell.", "X lies along the layer's a, and Y along its b.", "The layer's gap and levels depend on the Hubbard U, and on the program: in our tests on three such layers, two programs' gaps differed by 0.03 to 0.5 eV.", "The layer's values leave out spin–orbit coupling.", "The free layer keeps the order of spins that it has within the crystal, and no other was tried.", "The shortest contact between the crystal's layers is Cl–Cl.", "The layer was relaxed with about 14 Å of vacuum between its images, keeping its symmetry, and wasn't tested for distortions or unstable vibrations. Its cell is converged to about 0.3% by its stress, with any steps made between relaxations in fixed cells.", "The space group and the ground state are the bulk crystal's, as are the sizes of the errors in the later notes, though their warnings about the method hold for the layer too.", "The remaining notes are on the crystal's structure and ground state.", "In our tests on oxides, the gap in r²SCAN with a U missed measured ones by 0.5 eV on average, and was about as often too wide as too narrow.", "r²SCAN+U+rVV10 can choose the wrong magnetic order, or give one to a crystal that really has none."], "caution": "Some of these results are doubtful; see the notes after them.", "values": {"exfoliation_energy_meV_per_Å2": 14.7, "exfoliation_energy_meV_per_atom": 31, "layer_band_gap_eV": 0.91, "layer_gap_is_direct": false, "layer_least_direct_gap_eV": 1.11, "layer_valence_top_at": "a point 0.5 of the way from Γ to X", "layer_conduction_bottom_at": "Y", "layer_band_gap_hse06_eV": 2.26, "layer_ionisation_energy_eV": 7.61, "layer_electron_affinity_eV": 6.69, "layer_magnetic_order": "antiferromagnetic", "layer_thickness_between_outermost_nuclei_Å": 5.18, "layer_strain_when_freed_percent": {"least": -0.2, "greatest": 0.0}, "layer_spacing_in_the_crystal_Å": 7.78, "shortest_contact_between_layers_Å": 3.59}, "structure": {"free_layer": {"layer_group_in_its_standard_setting": "p2_1/m11", "cell": {"a": 3.732, "b": 6.845, "gamma": 90.0}, "columns": ["element", "x", "y", "height_Å", "moment_within_its_sphere_μB"], "atoms": [["Mn", 0.75, 0.0894, -0.926, 3.35], ["Mn", 0.75, 0.5894, -0.926, -3.35], ["Mn", 0.25, 0.4106, 0.926, 3.35], ["Mn", 0.25, 0.9106, 0.926, -3.35], ["O", 0.25, 0.105, -0.467, 0.04], ["O", 0.25, 0.605, -0.467, -0.04], ["O", 0.75, 0.395, 0.467, 0.04], ["O", 0.75, 0.895, 0.467, -0.04], ["Cl", 0.75, 0.3141, -2.588, -0.06], ["Cl", 0.75, 0.8141, -2.588, 0.06], ["Cl", 0.25, 0.1859, 2.588, -0.06], ["Cl", 0.25, 0.6859, 2.588, 0.06]], "relaxed_in": "r²SCAN+U+rVV10 (U = 1.7 eV on Mn)"}, "bulk_crystal": {"cell": {"a": 3.431, "b": 3.731, "c": 7.842, "beta": 97.02}, "sites": [["Mn", "2e", 0.2121, 0.25, 0.1187], ["O", "2e", 0.7736, 0.25, 0.9399], ["Cl", "2e", 0.7211, 0.25, 0.3317]], "relaxed_in": "r²SCAN+U+rVV10 (U = 1.7 eV on Mn)", "starting_structure": "a calculated one from the Alexandria database"}}, "ground_state": {"method": "r²SCAN+U+rVV10", "program": "dft", "energy_above_hull_meV_per_atom": 61, "magnetic_order": "antiferromagnetic"}, "notes_on_the_results": {"notes": ["Where the edges lie is less sure than the gap, since other valleys may come close.", "In HSE06, by the DFT code, at the same positions and without spin–orbit coupling, the layer's gap is 2.26 eV. The crystal's gap in HSE06 is 2.17 eV.", "The cell given is the layer's magnetic one, with 2 times the area of its chemical cell.", "Another pattern of opposed spins may be lower in the crystal.", "Its electrons with a Hubbard U keep the orbitals that they fill in the crystal.", "The remaining notes are on the crystal's structure and ground state.", "An estimate puts this formula's other structure higher. It rests on a stored DFT result in the DFT code's r²SCAN+U, shifted by a fit to the scale of the DFT code's r²SCAN+U+rVV10. Only the shift depends on a structure that a learned potential relaxed."]}, "run_times": {"this_property": ["r²SCAN+U+rVV10 single point, 5 runs (12 atoms, spin-polarised): from 5 s (225 k-points) to 22 s (45 k-points, cell with vacuum) on 16 vCPUs, summing to 66 s.", "r²SCAN+U+rVV10 relaxation in a fixed cell, 4 runs (12 atoms, 45 k-points, spin-polarised, cell with vacuum): from 12 s to 43 s (both of those: 5 steps) on 16 vCPUs, summing to 1.9 min.", "r²SCAN+U+rVV10 single point with band energies, 2 runs (12 atoms, 45 k-points, spin-polarised, cell with vacuum): 13 s (bands at 20 k-points) and 39 s (bands at 88 k-points) on 16 vCPUs.", "HSE06 single point with band energies, 2 runs (12 atoms, spin-polarised): 15 s (18 k-points, bands at 2 k-points, cell with vacuum) and 23 s (48 k-points, bands at 4 k-points) on 16 vCPUs.", "Together these used 72 vCPU-minutes."]}}